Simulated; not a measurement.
{"formula": "Pd5Au6Zn", "space_group": "Immm", "property": "optical response and colour of a metal", "method": {"name": "r²SCAN", "program": "dft", "known_error": "In our tests on 21 metals, its reflectance near 633 nm missed the measured one by 4 percentage points in the median, but by 19 to 28 in copper, TiN and AuAl₂, and in an earlier test by 38 in VN."}, "notes": ["The spectrum is that of independent particles, without local fields or spin–orbit coupling. The free electrons' damping isn't calculated, but taken as 0.1 eV. The transitions between bands are smeared by 0.1 eV, and their lifetimes, which would smooth peaks and dips, are left out.", "A reflectance is a flat surface's at normal incidence, and the colour is that of its mirror reflection in daylight. They and ε are means over polarisations. The film is free-standing and has that mean ε, and the sunlight is AM1.5G. The sphere is far smaller than the wavelength, and a value for a range is a mean over photon energy.", "r²SCAN puts the filled d bands of Au too high, so any transitions from them begin too low, in a true metal by some tenths of an eV.", "The lowest plasmon is taken as the first energy at which ε₁ rises through zero with an ε₂ under 2, or under 5 if that zero is sharp."], "structure": {"cell": {"a": 4.04, "b": 7.903, "c": 12.078}, "sites": [["Pd", "2a", 0, 0, 0], ["Pd", "4i", 0, 0, 0.3423], ["Pd", "4j", 0.5, 0, 0.1698], ["Au", "4h", 0, 0.2543, 0.5], ["Au", "8l", 0, 0.2491, 0.1666], ["Zn", "2d", 0.5, 0, 0.5]], "relaxed_in": "r²SCAN", "starting_structure": "a calculated one from the Alexandria database"}, "values": {"unscreened_plasma_energy_of_free_electrons_eV": 5.62, "least_unscreened_plasma_energy_over_polarisations_eV": 5.07, "polarisation_of_plasmon_and_onset": "along a", "lowest_plasmon_eV": null, "interband_onset_eV": null, "reflectance_percent": {"450 nm": 52, "550 nm": 57, "633 nm": 60, "650 nm": 61}, "permittivity_at_633_nm": {"ε1": -6.9, "ε2": 17}, "interband_ε2": {"0.5 eV": 49, "0.75 eV": 22, "1 eV": 23, "1.25 eV": 22, "1.5 eV": 20, "2 eV": 16, "3 eV": 11, "5 eV": 5.1}, "plasmonic_quality_−ε1/ε2_at_633_nm": 0.41, "colour_CIELAB": {"L*": 80, "a*": 1, "b*": 5, "C*": 5}, "sunlight_absorbed_by_an_opaque_piece_percent": 35, "daylight_through_a_10_nm_film_percent": 29, "width_of_hyperbolic_range_eV": 0.0, "absorption_of_a_small_sphere_in_water_um2_per_um3": {"400 to 700 nm": 20, "700 to 1350 nm": 5.5}, "mean_interband_ε2_from_800_to_2500_nm": 24}, "ground_state": {"method": "r²SCAN", "program": "dft", "energy_above_hull_meV_per_atom": 29, "magnetic_order": "none"}, "notes_on_the_results": {"notes": ["The free electrons' plasma energy is 5.62 eV (6.1 along a, 5.1 along b and 5.6 along c). The plasmon is given for light polarised along a, where the crystal conducts best. That polarisation's ε₁ first rises through zero at 6.59 eV, but with an ε₂ of 4.1 that is too damped to count as a plasmon. With such a loss a zero counts only if its width is under a fifth of its energy, and this one's width is more than that energy. That polarisation has no plasmon up to 24 eV.", "For light polarised along a, the ε₂ of the transitions between bands is already over 1 at 0.3 eV, the lowest energy that is looked at, so no onset is given.", "At 633 nm, depending on the polarisation, it reflects 61% along a, 61% along b and 59% along c, a contrast of 2 points.", "The absorption of a small sphere of it in water has no strong, clear peak between 0.5 and 5 eV, but rises to 81 μm² per μm³ by 5 eV. The sphere's plasmon needs ε₁ near −3.5 and a small ε₂.", "From 5.32 eV to 6.83 eV, ε₁ is negative for one polarisation and positive for another. But to count as hyperbolic it has to be larger in size than ε₂ in both, and no such range is 0.05 eV wide. Within that stretch it comes nearest at 6.31 eV, where ε is −0.17 + 4.3i along a, 0.33 + 4.3i along b and −0.33 + 4.3i along c."]}, "run_times": {"this_property": ["r²SCAN single point with independent-particle optics (12 atoms, 324 k-points, 162-point k-mesh for the optics, 193 bands, k·p interpolation between the k-points): 5.1 min on 4 vCPUs (Intel Xeon)."]}}